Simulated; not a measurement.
{"formula": "RuGa", "space_group": "Pm-3m", "property": "surface energy and work function", "of": {"face": "(1 1 0)", "termination": "RuGa, with RuGa at 2.12 Å beneath it as cut"}, "method": {"name": "r²SCAN on a slab", "program": "dft", "known_error": "In our r²SCAN tests, work functions were 0.2 eV too low on average and up to 0.7 (37 faces of 16 crystals), and five elements' mean surface energies within 21% of measurement; compounds' are untested."}, "notes": ["The surface stress is rough: in our test on one face of a metal, it went from 0.8 to 1.9 N/m with the mesh and the thickness.", "The cut breaks 31.5 Ru–Ga (2.60 Å), 15.7 Ga–Ga (3.00 Å) and 15.7 Ru–Ru (3.00 Å) bonds per nm², for the two new faces together.", "The slab is bare and stoichiometric. A learned potential (PET-OMat) chose its cut and starting positions, from which r²SCAN relaxed it. A reconstruction may have been missed, and no other thickness was tried."], "caution": "The crystal's structure or ground state is in some doubt; see the notes after the results.", "structure": {"cell": {"a": 2.998}, "sites": [["Ru", "1a", 0, 0, 0], ["Ga", "1b", 0.5, 0.5, 0.5]], "relaxed_in": "r²SCAN", "starting_structure": "a measured one from the Crystallography Open Database", "slab": {"atoms": 14, "thickness_A": 14.8, "surface_cell": {"a": 3.0, "b": 4.24, "gamma": 90.0}}}, "values": {"surface_energy_J_per_m2": 1.89, "work_function_eV": 4.73, "tensile_surface_stress_averaged_over_directions_N_per_m": 3.5, "outer_atoms_move_out_from_slab_middle_A": {"Ru": -0.07, "Ga": 0.06}}, "ground_state": {"method": "r²SCAN", "program": "dft", "energy_above_hull_meV_per_atom": 5, "magnetic_order": "none"}, "notes_on_the_results": {"notes": ["The remaining notes are on the crystal's structure and ground state.", "Learned potentials relaxed some other structures of this formula and put them higher, and DFT didn't calculate them, so one may still be lower."]}, "run_times": {"this_property": ["The learned potential PET-OMat, first guess at the structure, which DFT may not use (2 atoms): 6 s on 4 vCPUs (Intel Xeon).", "The learned potential PET-OMat, screening and relaxations of candidate slabs, 3 runs (at most 112 atoms): from 24 s (1 face) to 66 s (7 faces) on 16 vCPUs, summing to 1.9 min.", "r²SCAN relaxation in a fixed cell (14 atoms, 117 k-points, cell with vacuum, 4 steps): 37 s on 4 vCPUs (Intel Xeon 6975P-C).", "r²SCAN relaxation in a fixed cell, 4 runs (cell with vacuum): from 12 s (20 atoms, 81 k-points, 4 steps) to 43 s (20 atoms, 81 k-points, 5 steps) on 16 vCPUs (AMD EPYC), summing to 1.8 min.", "r²SCAN single point, 5 runs: from 16 s (2 atoms, 7,657 k-points) to 48 s (4 atoms, 3,952 k-points) on 4 vCPUs (AMD EPYC), summing to 2.5 min.", "r²SCAN single point, 4 runs (cell with vacuum): from 19 s (20 atoms, 169 k-points) to 61 s (36 atoms, 104 k-points) on 16 vCPUs (AMD EPYC), summing to 2.3 min.", "Together these used 1.8 vCPU-hours.", "These runs were for 5 cuts of its faces together."]}}